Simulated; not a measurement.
{"formula": "Ca6Zn2Sn", "space_group": "Immm", "property": "plasma frequency and Fermi velocity", "method": {"name": "r²SCAN", "program": "The DFT code and BoltzTraP2 26.3.1", "known_error": "In our tests on 28 metals, its plasma frequencies missed the measured ones by 13% in the median and were mostly too high, most of all in the magnets Fe and FeSn, at 1.7 and 2.6 times the measured."}, "notes": ["BoltzTraP2 interpolated the bands from 1136 irreducible k-points. The sums over the Fermi surface are at 300 K, without spin–orbit coupling. The plasma frequency is Drude's, unscreened. All electrons are taken to have one mean free path λ, which isn't calculated. Correlations that make electrons heavier are left out."], "structure": {"cell": {"a": 10.167, "b": 10.297, "c": 10.563}, "sites": [["Ca", "8l", 0, 0.2966, 0.2449], ["Ca", "8m", 0.2128, 0, 0.1752], ["Ca", "8n", 0.2722, 0.3178, 0], ["Zn", "4g", 0, 0.1302, 0], ["Zn", "4i", 0, 0, 0.3837], ["Sn", "2b", 0, 0.5, 0.5], ["Sn", "2d", 0.5, 0, 0.5]], "relaxed_in": "r²SCAN", "starting_structure": "a calculated one from the Alexandria database"}, "values": {"plasma_frequency_eV": 2.0, "rms_fermi_velocity_1e5_m_per_s": 3.06, "resistivity_times_mean_free_path_1e-16_ohm_m2": 43.0, "lowest_plasma_frequency_eV": 1.67, "highest_plasma_frequency_eV": 2.17, "resistivity_times_mean_free_path_along_best_axis_1e-16_ohm_m2": 36.9, "resistivity_times_mean_free_path_along_worst_axis_1e-16_ohm_m2": 54.1}, "ground_state": {"method": "r²SCAN", "program": "dft", "energy_above_hull_meV_per_atom": 26, "magnetic_order": "none"}, "notes_on_the_results": {"notes": ["The plasma frequency is 2.17 eV along b, 2.12 along c and 1.67 along a, with a root mean square of 2.00. On their own k-mesh, these sums have 0.50 states per eV and atom at the Fermi level.", "The resistivity times λ is 36.9 × 10⁻¹⁶ Ω m² along c, 41.3 along b and 54.1 along a, with a harmonic mean of 43.0."]}, "run_times": {"this_property": ["r²SCAN single point with band energies, 9 runs (18 atoms, 96 k-points): from 18 s (bands at 38 k-points) to 2.1 min (bands at 1,136 k-points) on 16 vCPUs (AMD EPYC), summing to 7.2 min.", "BoltzTraP2, band interpolation and Boltzmann transport, 5 runs (18 atoms): from 4 s (8 bands, 38 irreducible k-points) to 12 s (9 bands, 1,136 irreducible k-points) on 4 vCPUs (AMD EPYC), summing to 30 s.", "Together these used 2.0 vCPU-hours."]}}